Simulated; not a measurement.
{"formula": "Cd2(SO4)(OH)2", "space_group": "C2/c", "property": "refractive index and optical absorption", "method": {"name": "r²SCAN by independent particles, moved to HSE06's gap, without excitons, local fields, phonons or spin–orbit coupling", "program": "dft", "known_error": "In our tests on 54 crystals with direct gaps over 1.2 eV, it missed the refractive index measured below the gap by 3% on average, while Abbe numbers were about a quarter too high, and absorption near the edge was often only half the measured."}, "notes": ["The remaining notes are on the crystal's structure and ground state.", "The gap in r²SCAN is typically 20 to 30% too narrow, by our tests."], "values": {"refractive_index_at_long_wavelengths": 1.68, "electronic_permittivity": 2.83, "refractive_index_at_589_nm": 1.7, "refractive_index_at_589_nm_by_polarisation": {"along a": 1.68, "perpendicular to the ab plane": 1.7, "along b": 1.71}, "birefringence_at_long_wavelengths": 0.02, "birefringence_at_589_nm": 0.023, "abbe_number": 56, "onset_of_direct_absorption_at_1_per_μm_eV": 5.35, "onset_above_band_gap_eV": 0.78, "onset_of_direct_absorption_at_10_per_μm_eV": 6.45, "direct_absorption_at_589_nm_per_μm": 0, "efficiency_of_an_ideal_solar_cell_0.5_μm_thick_by_direct_absorption_percent": 0.0}, "structure": {"cell": {"a": 11.602, "b": 7.753, "c": 6.485, "beta": 116.74}, "sites": [["Cd", "8f", 0.2487, 0.0974, 0.1866], ["H", "8f", 0.0904, 0.1398, 0.6931], ["S", "4e", 0, 0.3132, 0.25], ["O", "8f", 0.0417, 0.2056, 0.108], ["O", "8f", 0.1093, 0.4248, 0.4058], ["O", "8f", 0.1816, 0.1335, 0.7995]], "relaxed_in": "r²SCAN", "starting_structure": "a calculated one from the Materials Project"}, "ground_state": {"method": "r²SCAN", "program": "dft", "energy_above_hull_meV_per_atom": 0, "magnetic_order": "none"}, "notes_on_the_results": {"notes": ["Every transition is moved up by 1.21 eV, which makes the least direct gap 4.77 eV, as in HSE06. The band gap in HSE06 is 4.57 eV, and without phonons nothing is absorbed between the two.", "The transition across r²SCAN's least direct gap, at Γ, is weak: its Kane energy 2|p|²/m is 0.28 eV, as a mean over polarisations. The first transition at that point whose mean Kane energy is 1 eV or more lies 1.13 eV higher.", "Direct absorption that is under 1 per μm, but can still matter in a thick piece, begins at the least direct gap of 4.77 eV.", "Some polarisation reaches 1 per μm at 4.92 eV, and at 6.04 eV all of them do, a spread of 1.12 eV. The first polarisation lies at 8° from c and the last nearly perpendicular to the bc plane, 88° apart.", "Up to 12 eV, the mean ε₂, smoothed, has peaks of 1.6 at 8.3 eV and 2.9 at 10.6 eV.", "The onsets share the error of HSE06's gap. In our tests on crystals other than halides to which it gave 4 to 6 eV, HSE06 missed 14 measured band gaps by 0.4 eV on average, nearly always too narrow, and 28 edges of absorption by as much, either way."]}, "run_times": {"this_property": ["HSE06 single point with band energies (22 atoms, 3×3×3 k-mesh, bands at 6 k-points): 31 s on 16 vCPUs (AMD EPYC).", "r²SCAN single point with independent-particle optics, 2 runs (22 atoms, 75 k-points): 24 s (1 k-point for the optics, 36 empty bands) and 9.7 min (60 empty bands) on 4 vCPUs (AMD EPYC).", "Together these used 49 vCPU-minutes."]}}